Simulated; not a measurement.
{"formula": "La3PdAg", "space_group": "P-1", "property": "plasma frequency and Fermi velocity", "method": {"name": "r²SCAN", "program": "The DFT code and BoltzTraP2 26.3.1", "known_error": "In our tests on 28 metals, its plasma frequencies missed the measured ones by 13% in the median and were mostly too high, most of all in the magnets Fe and FeSn, at 1.7 and 2.6 times the measured."}, "notes": ["BoltzTraP2 interpolated the bands from 3060 irreducible k-points. The sums over the Fermi surface are at 300 K, without spin–orbit coupling. The plasma frequency is Drude's, unscreened. All electrons are taken to have one mean free path λ, which isn't calculated. Correlations that make electrons heavier are left out."], "caution": "The crystal's structure or ground state is in some doubt; see the notes after the results.", "structure": {"cell": {"a": 5.814, "b": 6.769, "c": 8.44, "alpha": 97.83, "beta": 101.67, "gamma": 113.18}, "sites": [["La", "2i", 0.0549, 0.1891, 0.3322], ["La", "2i", 0.2999, 0.8154, 0.1204], ["La", "2i", 0.3152, 0.4582, 0.7407], ["Pd", "2i", 0.2243, 0.1965, 0.9951], ["Ag", "2i", 0.3629, 0.7657, 0.482]], "relaxed_in": "r²SCAN", "starting_structure": "a calculated one from the Alexandria database"}, "values": {"plasma_frequency_eV": 2.27, "rms_fermi_velocity_1e5_m_per_s": 2.62, "resistivity_times_mean_free_path_1e-16_ohm_m2": 26.6, "lowest_plasma_frequency_eV": 2.03, "highest_plasma_frequency_eV": 2.43, "resistivity_times_mean_free_path_along_best_axis_1e-16_ohm_m2": 23.4, "resistivity_times_mean_free_path_along_worst_axis_1e-16_ohm_m2": 32.5}, "ground_state": {"method": "r²SCAN", "program": "dft", "energy_above_hull_meV_per_atom": 60, "magnetic_order": "none"}, "notes_on_the_results": {"notes": ["The plasma frequency is 2.43 eV at 10° from [01−1], 2.34 at 8° from a and 2.03 at 20° from [111], with a root mean square of 2.27. On their own k-mesh, these sums have 0.83 states per eV and atom at the Fermi level.", "The resistivity times λ is 23.4 × 10⁻¹⁶ Ω m² at 7° from [11−1], 25.5 at 17° from a and 32.5 at 24° from [111], with a harmonic mean of 26.6.", "The remaining notes are on the crystal's structure and ground state.", "Started from a learned potential's guess instead, DFT relaxes the crystal into another form, with space group P-1 and 30.16 Å³ per atom, which is 4 meV per atom lower."]}, "run_times": {"this_property": ["r²SCAN single point with band energies, 9 runs (10 atoms, 168 k-points): from 20 s (bands at 141 k-points) to 86 s (bands at 1,020 k-points) on 16 vCPUs, summing to 7.3 min.", "BoltzTraP2, band interpolation and Boltzmann transport, 4 runs (10 atoms): from 3 s (7 bands, 141 irreducible k-points) to 49 s (8 bands, 3,060 irreducible k-points) on 4 vCPUs (AMD EPYC), summing to 60 s.", "Together these used 2.0 vCPU-hours."]}}